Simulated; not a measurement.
{"formula": "YPd6Zn6", "space_group": "Immm", "property": "optical response and colour of a metal", "method": {"name": "r²SCAN", "program": "dft", "known_error": "In our tests on 21 metals, its reflectance near 633 nm missed the measured one by 4 percentage points in the median, but by 19 to 28 in copper, TiN and AuAl₂, and in an earlier test by 38 in VN."}, "notes": ["The spectrum is that of independent particles, without local fields or spin–orbit coupling. The free electrons' damping isn't calculated, but taken as 0.1 eV. The transitions between bands are smeared by 0.1 eV, and their lifetimes, which would smooth peaks and dips, are left out.", "A reflectance is a flat surface's at normal incidence, and the colour is that of its mirror reflection in daylight. They and ε are means over polarisations. The film is free-standing and has that mean ε, and the sunlight is AM1.5G. The sphere is far smaller than the wavelength, and a value for a range is a mean over photon energy.", "The lowest plasmon is taken as the first energy at which ε₁ rises through zero with an ε₂ under 2, or under 5 if that zero is sharp."], "values": {"unscreened_plasma_energy_of_free_electrons_eV": 4.84, "least_unscreened_plasma_energy_over_polarisations_eV": 4.49, "polarisation_of_plasmon_and_onset": "along b", "lowest_plasmon_eV": null, "interband_onset_eV": null, "reflectance_percent": {"450 nm": 54, "550 nm": 56, "633 nm": 63, "650 nm": 65}, "permittivity_at_633_nm": {"ε1": -8.7, "ε2": 14}, "interband_ε2": {"0.5 eV": 99, "0.75 eV": 48, "1 eV": 37, "1.25 eV": 32, "1.5 eV": 25, "2 eV": 14, "3 eV": 11, "5 eV": 4.9}, "plasmonic_quality_−ε1/ε2_at_633_nm": 0.61, "colour_CIELAB": {"L*": 80, "a*": 4, "b*": 3, "C*": 5}, "sunlight_absorbed_by_an_opaque_piece_percent": 33, "daylight_through_a_10_nm_film_percent": 30, "width_of_hyperbolic_range_eV": 0.0, "absorption_of_a_small_sphere_in_water_um2_per_um3": {"400 to 700 nm": 19, "700 to 1350 nm": 4.1}, "mean_interband_ε2_from_800_to_2500_nm": 42}, "structure": {"cell": {"a": 5.164, "b": 8.725, "c": 8.742}, "sites": [["Y", "2a", 0, 0, 0], ["Pd", "4g", 0, 0.3439, 0], ["Pd", "4i", 0, 0, 0.34], ["Pd", "4j", 0.5, 0, 0.1828], ["Zn", "4h", 0, 0.2588, 0.5], ["Zn", "8k", 0.25, 0.25, 0.25]], "relaxed_in": "r²SCAN", "starting_structure": "a calculated one from the Alexandria database"}, "ground_state": {"method": "r²SCAN", "program": "dft", "energy_above_hull_meV_per_atom": 58, "magnetic_order": "none"}, "notes_on_the_results": {"notes": ["The free electrons' plasma energy is 4.84 eV (4.6 along a, 5.3 along b and 4.5 along c). The plasmon is given for light polarised along b, where the crystal conducts best. That polarisation's ε₁ first rises through zero at 6.09 eV, but with an ε₂ of 2.6 that is too damped to count as a plasmon. With such a loss a zero counts only if its width is under a fifth of its energy, and this one's width is 1.93 eV. That polarisation has no plasmon up to 24 eV.", "For light polarised along b, the ε₂ of the transitions between bands is already over 1 at 0.3 eV, the lowest energy that is looked at, so no onset is given.", "At 633 nm, by axis, ε is −6.8 + 15i along a, −13 + 14i along b and −6.0 + 14i along c. Depending on the polarisation, it reflects 60% along a, 71% along b and 58% along c, a contrast of 13 points.", "The absorption of a small sphere of it in water has no strong, clear peak between 0.5 and 5 eV, but rises to 112 μm² per μm³ by 5 eV. The sphere's plasmon needs ε₁ near −3.5 and a small ε₂.", "From 6.10 eV to 6.82 eV, ε₁ is negative for one polarisation and positive for another. But to count as hyperbolic it has to be larger in size than ε₂ in both, and no such range is 0.05 eV wide. Within that stretch it comes nearest at 6.52 eV, where ε is −0.38 + 2.8i along a, −0.16 + 3.2i along b and 0.38 + 2.8i along c."]}, "run_times": {"this_property": ["r²SCAN single point with independent-particle optics (13 atoms, 320 k-points, 80-point k-mesh for the optics, 192 bands, k·p interpolation between the k-points): 3.2 min on 4 vCPUs (Intel Xeon)."]}}